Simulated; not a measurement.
{"formula": "KNa4Cl5", "space_group": "R-3m", "property": "Bader charges", "method": {"name": "r²SCAN, with Bader's analysis of the density", "program": "our DFT code", "known_error": "In our tests on over 100 crystals, our DFT code's and VASP's mean charges of an element differed by 0.01 e in the median, and by about 0.3 e at most, in perchlorates, where our DFT code's match a calculation with all the electrons."}, "notes": ["A Bader charge is not an oxidation state: in a salt it's usually smaller, and in an alloy it also counts how the atoms share the space.", "Our own script averages the atoms' charges, and gives any maximum of the density on a bond between two like atoms of a non-metal or metalloid to those atoms.", "The remaining notes are on the crystal's structure and ground state.", "The gap of a halide in r²SCAN is typically 25 to 35% too narrow, by our tests."], "values": {"mean_charges_e": {"K": 0.84, "Na": 0.88, "Cl": -0.88}, "mean_basin_volumes_Å3": {"K": 20.4, "Na": 9.3, "Cl": 35.8}}, "structure": {"cell": {"a": 4.048, "c": 50.071}, "sites": [["K", "3a", 0, 0, 0], ["Na", "6c", 0, 0, 0.1984], ["Na", "6c", 0, 0, 0.4046], ["Cl", "3b", 0, 0, 0.5], ["Cl", "6c", 0, 0, 0.1031], ["Cl", "6c", 0, 0, 0.2937]], "relaxed_in": "r²SCAN", "starting_structure": "a calculated one from the Materials Project"}, "ground_state": {"method": "r²SCAN", "program": "our DFT code", "energy_above_hull_meV_per_atom": 12, "magnetic_order": "none"}, "run_times": {"this_property": ["Our DFT code, r²SCAN single point with Bader charges (10 atoms, 196 k-points): 10 s on 4 vCPUs (Intel Xeon)."]}}